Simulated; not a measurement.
{"formula": "SrAg2BiF8", "space_group": "P-1", "property": "relaxed structure and formation energy", "method": {"name": "r²SCAN", "program": "dft", "known_error": "On oxides and halides in our tests, it missed measured formation enthalpies by 0.07 eV per atom and volumes by 1% on average. Its competing phases and elements may have used one too. Put on one zero, their energies agreed within 0.13 meV per atom in nine of ten, but about one magnetic run in fifty ended in another state."}, "notes": ["The values with spin–orbit coupling rest on a further run, with no atom moved and the spins started along c. All the others leave it out. In our tests on four compounds of Pb, formation energies lay 0.12 eV per atom below measured enthalpies on average without the coupling, and 0.03 below with it.", "The hull is built from a list of measured and predicted phases of these elements, in the same method. Most of those were relaxed by a learned potential and then loosely by DFT, which in a few left the potential's cell as it was.", "In our tests the cohesive energies of 22 transition metals missed by 0.4 eV per atom on average, and a compound carries its elements' errors in proportion.", "Without spin–orbit coupling, which lowers free atoms of Tl, Pb, Bi and Po, the cohesive energy is too high.", "The states at the Fermi level are averaged over about 0.1 eV.", "A label such as F1 counts that element's sites, in the structure's order.", "Our list of phases has no other structure of this formula, so none was compared.", "Without a U, r²SCAN can turn an insulating oxide or halide with moments into a metal.", "r²SCAN can give a metal moments that are too large, or that the real one lacks, and can choose the wrong order."], "caution": "Some of these results are doubtful; see the notes after them.", "structure": {"cell": {"a": 4.069, "b": 5.599, "c": 7.982, "alpha": 85.32, "beta": 90.01, "gamma": 87}, "sites": [["Ag", "2i", 0.4927, 0.4965, 0.2446], ["Sr", "1a", 0, 0, 0], ["Bi", "1b", 0, 0, 0.5], ["F", "2i", 0.0287, 0.7571, 0.7518], ["F", "2i", 0.0318, 0.7519, 0.2809], ["F", "2i", 0.4773, 0.2362, 0.4773], ["F", "2i", 0.4791, 0.2548, 0.98]], "relaxed_in": "r²SCAN", "before_relaxation": {"source": "a calculated one from the Alexandria database", "space_group": "P-1", "cell": {"a": 4.115, "b": 5.739, "c": 8.151, "alpha": 84.7, "beta": 89.74, "gamma": 85.57}, "sites": [["Ag", "2i", 0.491, 0.4955, 0.2454], ["Sr", "1a", 0, 0, 0], ["Bi", "1b", 0, 0, 0.5], ["F", "2i", 0.0405, 0.7608, 0.7523], ["F", "2i", 0.0451, 0.7569, 0.2844], ["F", "2i", 0.4678, 0.2303, 0.4747], ["F", "2i", 0.4702, 0.2505, 0.9756]]}}, "values": {"formation_energy_eV_per_atom": -2.431, "energy_above_hull_meV_per_atom": 37, "cohesive_energy_eV_per_atom": 3.84, "band_gap_eV": 0.0, "states_at_fermi_level_per_eV_per_atom": 0.52, "unenhanced_sommerfeld_coefficient_mJ_per_K2_per_mol_of_atoms": 1.23, "density_g_per_cm3": 6.1, "volume_Å3_per_atom": 15.08, "magnetic_order": "ferromagnetic", "kind_of_order_is_decided_in_this_method": false, "net_moment_μB_per_formula_unit": 1.0, "formation_energy_with_spin_orbit_eV_per_atom": -2.381, "band_gap_with_spin_orbit_eV": 0.0, "states_at_fermi_level_with_spin_orbit_per_eV_per_atom": 0.52, "dimensions_of_bonding": 3, "is_polar": false, "nearest_neighbours_Å": {"Ag–F": 2.19, "Bi–F": 2.32, "Sr–F": 2.47}, "neighbours": {"Ag": "8 F at 2.19 to 2.78 Å [AgF₈ cube]", "Sr": "8 F (2 at 2.47, 4 at 2.49 and 2 at 2.54 Å) [SrF₈ cube]", "Bi": "8 F at 2.32 to 2.44 Å [BiF₈ cube]", "F1": "1 Bi at 2.33 Å, 2 Ag at 2.35 and 2.61 Å and 1 Sr at 2.49 Å", "F2": "1 Bi at 2.32 Å, 2 Ag at 2.33 and 2.71 Å and 1 Sr at 2.54 Å", "F3": "2 Ag at 2.27 and 2.78 Å and 2 Bi at 2.41 and 2.44 Å", "F4": "2 Ag at 2.19 and 2.60 Å and 2 Sr at 2.47 and 2.49 Å"}, "shortest_distances_of_other_pairs_Å": {"Ag–Sr": 3.78, "Ag–Bi": 3.82, "Ag–Ag": 3.9, "Sr–Bi": 3.99}, "lowest_mixture_of_other_formulas": [{"formula": "SrAgF4", "space_group": "I4/mcm", "share_of_atoms": 0.293, "formation_energy_eV_per_atom": -2.799, "structure_is_by_analogy": true}, {"formula": "AgBi4F13", "space_group": "I-4", "share_of_atoms": 0.259, "formation_energy_eV_per_atom": -2.462, "structure_is_by_analogy": true}, {"formula": "Ag3F4", "space_group": "I-42d", "share_of_atoms": 0.241, "formation_energy_eV_per_atom": -1.241, "structure_is_by_analogy": true}, {"formula": "Sr4Bi3F17", "space_group": "P1", "share_of_atoms": 0.207, "formation_energy_eV_per_atom": -3.443, "structure_is_by_analogy": true}], "energy_above_that_mixture_meV_per_atom": 37}, "notes_on_the_results": {"notes": ["DFT reaches this structure both by itself and after a learned potential has taken the relaxation's first steps. No distortion of lower symmetry was looked for, except any that an order of spins or orbitals brings, so the crystal may be unstable against one.", "Through its 8 F, Ag shares edges with 4 Ag, 4 Sr and 4 Bi. Through its 8 F, Sr shares edges with 8 Ag, 2 Sr and 2 Bi. Through its 8 F, Bi shares edges with 8 Ag, 2 Sr and 2 Bi.", "The formation energy is relative to fcc Ag, fcc Sr (ferromagnetic in r²SCAN, unlike the real metal; the moments lower that metal by about 8 meV per Sr atom), rhombohedral Bi and F₂ molecules.", "The magnetic order is undecided, since the lowest states are too close to rank with confidence.", "Its Fermi level lies about 0.2 eV above a gap of about 0.4 eV, with 1 electron between them for every 12 atoms, and about 0.2 eV below a gap of about 3.6 eV, with 1 hole between them for every 12 atoms."]}, "run_times": {"relaxation_and_ground_state": ["The learned potential PET-MAD, first guess at the structure, which DFT may not use (12 atoms): 14 s on 4 vCPUs (Intel Xeon).", "r²SCAN single point, 3 runs (12 atoms): from 14 s (108 k-points, light settings) to 24 s (48 k-points, spin-polarised) on 4 vCPUs (AMD EPYC), summing to 53 s.", "r²SCAN single point, 27 runs (spin-polarised): from 9 s (12 atoms, 108 k-points, light settings) to 73 s (24 atoms, 288 k-points) on 16 vCPUs (AMD EPYC), summing to 8.8 min.", "r²SCAN relaxation, 2 runs (12 atoms, spin-polarised): 16 s (80 k-points, 5 steps) and 52 s (210 k-points, 11 steps) on 16 vCPUs (AMD EPYC).", "r²SCAN single point with band energies, 2 runs (12 atoms, 576 k-points, spin-polarised): 35 s (bands at 37 k-points) and 51 s (bands at 580 k-points) on 16 vCPUs (AMD EPYC).", "r²SCAN single point with density of states (12 atoms, 108 k-points, 864-point k-mesh for the density of states, spin-polarised): 21 s on 16 vCPUs (AMD EPYC).", "r²SCAN+SOC single point with density of states (12 atoms, 108 k-points, 864-point k-mesh for the density of states): 4.5 min on 16 vCPUs (AMD EPYC).", "Together these used 4.4 vCPU-hours."]}}